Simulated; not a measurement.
{"formula": "Sc2Pt2Al", "space_group": "C2/c", "property": "plasma frequency and Fermi velocity", "method": {"name": "r²SCAN", "program": "The DFT code and BoltzTraP2 26.3.1", "known_error": "In our tests on 28 metals, its plasma frequencies missed the measured ones by 13% in the median and were mostly too high, most of all in the magnets Fe and FeSn, at 1.7 and 2.6 times the measured."}, "notes": ["BoltzTraP2 interpolated the bands from 2570 irreducible k-points. The sums over the Fermi surface are at 300 K, without spin–orbit coupling. The plasma frequency is Drude's, unscreened. All electrons are taken to have one mean free path λ, which isn't calculated. Correlations that make electrons heavier are left out."], "structure": {"cell": {"a": 9.597, "b": 5.202, "c": 7.576, "beta": 104.94}, "sites": [["Sc", "8f", 0.1514, 0.1531, 0.151], ["Pt", "8f", 0.1293, 0.362, 0.5018], ["Al", "4e", 0, 0.6675, 0.25]], "relaxed_in": "r²SCAN", "starting_structure": "a calculated one from the Alexandria database"}, "values": {"plasma_frequency_eV": 3.09, "rms_fermi_velocity_1e5_m_per_s": 3.48, "resistivity_times_mean_free_path_1e-16_ohm_m2": 19.4, "lowest_plasma_frequency_eV": 2.2, "highest_plasma_frequency_eV": 3.82, "resistivity_times_mean_free_path_along_best_axis_1e-16_ohm_m2": 13.3, "resistivity_times_mean_free_path_along_worst_axis_1e-16_ohm_m2": 32.8}, "ground_state": {"method": "r²SCAN", "program": "dft", "energy_above_hull_meV_per_atom": 81, "magnetic_order": "none"}, "notes_on_the_results": {"notes": ["The plasma frequency is 3.82 eV at 7° from the normal to the ab plane, 3.05 along b and 2.20 at 7° from a, with a root mean square of 3.09. On their own k-mesh, these sums have 0.55 states per eV and atom at the Fermi level.", "The resistivity times λ is 13.3 × 10⁻¹⁶ Ω m² at 4° from the normal to the ab plane, 20.5 along b and 32.8 at 4° from a, with a harmonic mean of 19.4."]}, "run_times": {"this_property": ["r²SCAN single point with band energies, 8 runs (10 atoms, 240 k-points): from 15 s (bands at 113 k-points) to 71 s (bands at 1,285 k-points) on 16 vCPUs (Intel Xeon), summing to 4.4 min.", "BoltzTraP2, band interpolation and Boltzmann transport, 4 runs (10 atoms): from 3 s (7 bands, 113 irreducible k-points) to 42 s (8 bands, 2,570 irreducible k-points) on 4 vCPUs (AMD EPYC), summing to 58 s.", "Together these used 74 vCPU-minutes."]}}